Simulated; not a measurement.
{"formula": "Y4TiO4Se4", "space_group": "C2/m", "property": "spin–orbit splittings at the band edges", "method": {"name": "r²SCAN with spin–orbit coupling", "program": "dft", "known_error": "In our tests on 11 semiconductors with no atom heavier than tellurium, r²SCAN's split-off energies were typically 5% under the measured ones (in Carrier and Wei, arXiv:cond-mat/0403409), while its gaps are usually too narrow, and its spin splittings have had only one test against measurement (Sakano et al., arXiv:1205.3005)."}, "notes": ["The bands, and so the gap, were made self-consistent with spin–orbit coupling, with no atom moved.", "The crystal has an inversion, which with time reversal keeps every level twofold, so no band's spins are split.", "Coordinates of k are in the reciprocal axes of the conventional cell."], "structure": {"cell": {"a": 15.686, "b": 3.719, "c": 9.623, "beta": 117.78}, "sites": [["Y", "4i", 0.2227, 0, 0.3284], ["Y", "4i", 0.4745, 0, 0.6688], ["Ti", "2a", 0, 0, 0], ["O", "4i", 0.0519, 0, 0.2223], ["O", "4i", 0.3173, 0, 0.59], ["Se", "4i", 0.1162, 0, 0.6332], ["Se", "4i", 0.3774, 0, 0.9837]], "relaxed_in": "r²SCAN", "starting_structure": "a guess, made by putting other elements into another crystal's structure, and relaxing or resizing it with learned potentials"}, "values": {"r²SCAN_gap_without_the_coupling_eV": 0.64, "r²SCAN_gap_with_the_coupling_eV": 0.63, "valence_top_at": "zone-boundary point k = (1, 0, −0.5)", "conduction_bottom_at": "Γ", "valence_spin_splitting_meV": 0, "valence_spin_splitting_coefficient_α_eV_Å": 0, "conduction_spin_splitting_meV": 0, "conduction_spin_splitting_coefficient_α_eV_Å": 0}, "measured": ["Measured: band gap 0.32 eV (polycrystal, transport gap)."], "ground_state": {"method": "r²SCAN", "program": "dft", "energy_above_hull_meV_per_atom": 0, "magnetic_order": "none"}, "notes_on_the_results": {"notes": ["Without the coupling, neither edge is a threefold level that lies clear of the other bands, so no split-off energy is given.", "The remaining notes are on the crystal's structure and ground state.", "At its size, the gap in r²SCAN is typically 20 to 40% too narrow, by our tests, and can be under half the real one."]}, "run_times": {"this_property": ["r²SCAN+SOC single point with band energies (13 atoms, 60 k-points, with a search for the band edges over many further k-points): 14 s on 16 vCPUs (AMD EPYC)."]}}